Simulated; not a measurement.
{"formula": "LiBF4", "space_group": "P3_121", "property": "second-order optical susceptibility", "method": {"name": "r²SCAN perturbation theory to third order, for the electrons at low frequency with the ions held", "program": "The DFT code, with our own scripts for the figures over directions", "known_error": "In our tests on 17 crystals with gaps over 1.5 eV in r²SCAN, a main entry was typically 15% from the one measured with infrared light and at worst 3 times it, in NaNO₂, and small entries were far rougher."}, "notes": ["The response has local fields but no excitons, and keeps r²SCAN's own gap, which is about 9.4 eV on its k-mesh, though a mesh can miss the band edges.", "d is half of χ⁽²⁾, in Voigt's notation with x along a and z along c. Symmetry, and Kleinman's at low frequency, gives the entries that aren't listed, and all change sign in the inverted crystal.", "A powder's d is Kurtz and Perry's root mean square over orientations, which ignores phase matching. The largest d is a size, without its sign.", "Miller's ratio is the powder's d over the cube of the mean linear susceptibility.", "The remaining notes are on the crystal's structure and ground state.", "The gap of a halide in r²SCAN is typically 25 to 35% too narrow, by our tests."], "structure": {"cell": {"a": 4.815, "c": 10.917}, "sites": [["Li", "3a", 0.4557, 0, "1/3"], ["B", "3b", 0.45, 0, "5/6"], ["F", "6c", 0.0889, 0.6628, 0.2657], ["F", "6c", 0.1529, 0.7418, 0.7983]], "relaxed_in": "r²SCAN", "starting_structure": "a measured one from the Crystallography Open Database"}, "values": {"powder_d_pm_per_V": 0.05, "largest_d_with_pump_and_harmonic_polarised_alike_pm_per_V": 0.07, "light_polarised_for_that_d": "along a", "d_pm_per_V": {"d11": 0.07}, "refractive_indices_for_light_polarised": {"across c": 1.296, "along c": 1.299}, "miller_ratio_pm_per_V": 0.155}, "ground_state": {"method": "r²SCAN", "program": "dft", "energy_above_hull_meV_per_atom": 5, "magnetic_order": "none"}, "notes_on_the_results": {"notes": ["The remaining notes are on the crystal's structure and ground state.", "The crystal lies 5 meV per atom above another structure of this formula, one from our own calculations in space group Cmcm."]}, "run_times": {"this_property": ["r²SCAN DFPT Raman tensors and χ⁽²⁾ with their ground state (18 atoms, 32 k-points, further k-points of its own for the field's response): 17 s on 16 vCPUs (AMD EPYC)."]}}